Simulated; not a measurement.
{"formula": "Fe4Rh", "space_group": "I4/mmm", "property": "plasma frequency and Fermi velocity", "method": {"name": "r²SCAN", "program": "The DFT code and BoltzTraP2 26.3.1", "known_error": "In our tests on 28 metals, its plasma frequencies missed the measured ones by 13% in the median and were mostly too high, most of all in the magnets Fe and FeSn, at 1.7 and 2.6 times the measured."}, "notes": ["BoltzTraP2 interpolated the bands from 302 irreducible k-points. The sums over the Fermi surface are at 300 K, without spin–orbit coupling. The plasma frequency is Drude's, unscreened. All electrons are taken to have one mean free path λ, which isn't calculated. Correlations that make electrons heavier are left out.", "These are the figures of the magnetic order that is given, and can change much with that order.", "The remaining notes are on the crystal's structure and ground state.", "r²SCAN can give a metal moments that are too large, or that the real one lacks, and can choose the wrong order."], "caution": "The crystal's structure or ground state is in some doubt; see the notes after the results.", "structure": {"cell": {"a": 2.909, "c": 14.676}, "sites": [["Fe", "4e", 0, 0, 0.2022], ["Fe", "4e", 0, 0, 0.3953], ["Rh", "2a", 0, 0, 0]], "relaxed_in": "r²SCAN", "starting_structure": "a calculated one from the Alexandria database"}, "values": {"plasma_frequency_eV": 5.65, "rms_fermi_velocity_1e5_m_per_s": 6.3, "resistivity_times_mean_free_path_1e-16_ohm_m2": 11.8, "lowest_plasma_frequency_eV": 5.57, "highest_plasma_frequency_eV": 5.81, "resistivity_times_mean_free_path_along_best_axis_1e-16_ohm_m2": 10.9, "resistivity_times_mean_free_path_along_worst_axis_1e-16_ohm_m2": 14.1, "spin_polarisation_of_current_percent": 57}, "ground_state": {"method": "r²SCAN", "program": "dft", "energy_above_hull_meV_per_atom": 0, "magnetic_order": "ferromagnetic"}, "notes_on_the_results": {"notes": ["The plasma frequency is 5.57 eV in the ab plane and 5.81 along c, with a root mean square of 5.65.", "The resistivity times λ is 10.9 × 10⁻¹⁶ Ω m² in the ab plane and 14.1 along c, with a harmonic mean of 11.8.", "The mean plasma frequency is 5.01 eV for the majority spin and 2.62 eV for the minority spin, which add in squares. In these sums the two spins have 0.11 and 0.27 states per eV and atom, with root-mean-square velocities of 10.5 and 3.45 × 10⁵ m/s. With one relaxation time, the current's spin polarisation is 57%, in favour of the majority spin.", "The remaining notes are on the crystal's structure and ground state.", "The ground state leaves out spin–orbit coupling, which is strong on Rh, and can change or remove the moments, and with them the order and any gap."]}, "run_times": {"this_property": ["r²SCAN single point with band energies (5 atoms, 1,600 k-points, bands at 119 k-points, spin-polarised): 29 s on 4 vCPUs (AMD EPYC).", "r²SCAN single point with band energies, 2 runs (5 atoms, 1,600 k-points, spin-polarised): 11 s (bands at 302 k-points) and 15 s (bands at 320 k-points) on 16 vCPUs (AMD EPYC).", "BoltzTraP2, band interpolation and Boltzmann transport, 2 runs (5 atoms, 12 bands): 22 s (302 irreducible k-points) and 23 s (119 irreducible k-points) on 4 vCPUs (AMD EPYC).", "Together these used 12 vCPU-minutes."]}}